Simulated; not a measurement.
{"material": "amorphous SiO₂/largely crystalline HfO₂ with an oxide layer of 50% Li and 50% Ti", "family": "dipole layers between amorphous silica and largely crystalline hafnia", "design": {"dopant": "Li", "codopant": "Ti", "share": 50}, "added_cations_1e14_per_cm2": {"Li": 3.63, "Ti": 3.63}, "method": "Learned potentials made this structure. NEP89 quenched the two films, and PET-MAD relaxed them, and then, with every mass set to 25 u, melted the middle of the stack at 5000 K, held it at 3200 K for 4.5 ps, cooled it to 1400 K in 9 ps and then to 100 K, and relaxed it. r²SCAN at 500 eV (PAW, Γ point, dipole correction) then relaxed it for up to 12 steps, towards 0.12 eV/Å. Atoms tagged 0 stayed where the potentials put them, and those tagged 2 moved as one body. The undoped stacks' and crystalline oxides' values were calculated beforehand in the DFT code, with the same PAW files. A threshold shift is the vacuum step of a blank, which is the same stack with a layer of HfO₂, less this stack's.", "check_against_measurements": "This method missed its check: for six elements, differences between mean shifts were 0.32 V off, where 0.25 was allowed and predicting no change gives 0.44. That supports a large change's direction, and not its size. The other quantities are unchecked. No measured shift was compared for Li. Measured with Ti alone, in other stacks: about +0.25 V for 1 nm of its oxide (Maeng et al., Applied Physics Letters 96, 082905, 2010).", "limits": "There is no silicon channel, gate metal or fixed charge, and the layer was put at the interface by hand. The potentials have no explicit long-range electrostatics. PET-MAD's energies favour large dipoles more than r²SCAN's do, so it probably exaggerates differences between layers. The slab's free faces can set its gap. The melt's height is fixed by an assumed volume for each oxide, which the added thickness mostly repeats.", "note": "This is one small glass. Its step scatters from glass to glass by 0.6 to 1.2 V, depending on the layer, so only the mean of many is a prediction. A state's shares are as the DFT code divides it among the atoms, and another division would give other shares.", "zero_of_the_shifts": "The blank only adds HfO₂ to HfO₂, which should shift nothing, yet its vacuum step lies 0.26 ± 0.05 V from that of the stack with no layer, for an unknown cause. So the zero of these shifts is unsure by about that much, and those from the blank were mostly more negative than the measured ones.", "threshold_shift_of_all_cells_V": {"mean": -0.652, "standard_error": 0.075, "cells": 128, "mean_from_the_stack_with_no_layer": -0.387}, "r2SCAN": {"vacuum_step_hafnia_less_silica_eV": -2.43, "slab_gap_eV": 2.441, "highest_filled_state_shares": {"O": 0.96, "Si": 0.03, "Hf": 0.0, "Ti": 0.0, "Li": 0.01}, "lowest_empty_state_shares": {"O": 0.21, "Si": 0.0, "Hf": 0.06, "Ti": 0.72, "Li": 0.01}, "threshold_shift_V": 0.735, "largest_force_left_eV_per_angstrom": 1.214, "dopants": {"Li": {"effective_coordination_number": 3.82, "oxygen_bond_angstrom": 2.0, "share_of_its_oxygens_on_Si": 0.27, "share_of_its_oxygens_on_Hf": 0.87}, "Ti": {"effective_coordination_number": 4.17, "oxygen_bond_angstrom": 1.869, "share_of_its_oxygens_on_Si": 0.22, "share_of_its_oxygens_on_Hf": 0.78}}, "Si_O_Si_bridges": 43, "oxygens_on_one_Si": 10, "O_O_bonds": 0}, "structure_from_the_learned_potentials": {"cell_angstrom": [10.5, 10.5, 28.0], "elements": "O O O O O Si Si O O O O O O O Si O O Si O O O Si Si Si Si O O Si O O O Si O Si O O O O O O O Si O O O Si O Si O O Si Si O O Si O Si O O Si Si O O O Si O Si O O Si O Si O O O O Hf Hf O Hf Hf O O O O O O O O Hf O O Hf Hf O Hf O Hf Hf O O O Hf O Hf Hf O Hf O Hf O O O O Hf O Hf Hf O Hf O Hf O Hf O O O O O O O O O O O O O O O Hf Hf Hf O O O O Ti O O Ti O O O O Li O Li Li Ti Li Ti O", "tags": "000100001100000111100001011101001111100100100110101111101101001110011110211212212211111222212122211111211222112122121222111211122212112221212112111111111111111111", "positions_angstrom": [[8.595, 2.858, 5.175], [7.49, 2.323, 7.485], [4.572, 2.184, 7.769], [4.987, 6.533, 11.864], [8.938, 7.068, 8.426], [7.246, 3.088, 6.076], [4.482, 1.883, 6.18], [7.182, 4.684, 6.358], [5.721, 4.074, 11.033], [5.002, 0.063, 9.177], [0.291, 10.341, 7.839], [3.583, 8.041, 5.723], [9.866, 8.601, 6.133], [5.073, 6.066, 6.287], [10.054, 2.414, 5.777], [10.321, 4.646, 11.543], [1.971, 6.18, 12.278], [5.067, 1.662, 9.238], [3.942, 2.305, 10.241], [5.875, 2.416, 5.496], [7.478, 7.368, 6.325], [3.532, 6.531, 6.327], [8.811, 2.454, 8.407], [5.554, 7.861, 11.164], [6.568, 6.095, 6.862], [9.001, 3.755, 9.31], [2.795, 10.26, 10.556], [1.518, 1.689, 14.285], [2.935, 6.519, 7.848], [3.493, 4.844, 9.782], [10.207, 0.818, 5.439], [3.209, 9.513, 6.31], [3.497, 3.889, 12.318], [10.223, 8.863, 11.633], [1.116, 9.39, 12.273], [2.137, 1.309, 12.806], [9.031, 1.146, 9.324], [2.65, 5.409, 5.513], [6.499, 6.269, 8.482], [6.503, 1.985, 9.92], [4.184, 0.282, 5.935], [2.167, 3.931, 6.054], [1.141, 5.871, 9.694], [8.343, 9.506, 7.952], [10.048, 2.59, 7.387], [7.692, 6.729, 9.486], [3.53, 3.981, 17.418], [9.527, 10.202, 8.849], [8.128, 5.69, 10.614], [0.786, 3.398, 5.351], [4.139, 3.814, 10.824], [2.43, 10.294, 12.139], [9.978, 9.397, 10.146], [4.368, 8.249, 10.101], [0.728, 5.988, 11.284], [2.064, 4.099, 7.689], [3.767, 9.567, 9.408], [8.246, 1.165, 14.589], [1.741, 9.798, 5.715], [8.907, 4.297, 10.824], [8.673, 8.107, 7.157], [3.147, 9.31, 7.913], [10.248, 7.266, 11.53], [5.785, 8.887, 12.413], [4.872, 9.018, 13.738], [3.262, 2.797, 5.65], [2.335, 5.307, 8.759], [6.98, 7.894, 10.368], [8.106, 3.205, 11.691], [6.568, 2.704, 11.435], [0.668, 0.361, 14.799], [0.245, 10.005, 6.249], [3.873, 2.676, 22.758], [7.934, 3.121, 18.506], [6.008, 5.063, 16.811], [1.432, 2.675, 22.819], [6.814, 0.575, 15.798], [2.581, 4.425, 22.393], [9.081, 7.924, 20.805], [8.979, 7.253, 15.814], [10.493, 6.174, 21.295], [9.122, 9.68, 22.755], [5.366, 6.213, 19.215], [8.376, 3.9, 14.49], [0.356, 7.825, 16.466], [5.576, 9.403, 19.238], [10.378, 1.129, 17.17], [9.121, 2.679, 22.757], [6.68, 2.677, 22.812], [2.58, 0.924, 22.392], [6.361, 0.927, 20.994], [0.687, 4.244, 17.081], [7.827, 4.426, 22.386], [9.35, 4.605, 18.488], [1.432, 9.673, 22.818], [10.494, 2.676, 21.289], [9.084, 0.933, 20.801], [0.169, 8.07, 18.381], [9.127, 1.137, 18.635], [7.515, 0.434, 17.704], [10.237, 6.02, 14.631], [9.151, 9.482, 12.684], [2.58, 7.923, 22.395], [2.632, 1.774, 15.509], [6.272, 4.423, 18.659], [5.243, 6.177, 21.285], [6.357, 4.427, 20.995], [7.828, 7.926, 22.387], [7.311, 6.614, 14.879], [1.722, 0.538, 16.996], [3.833, 0.927, 20.807], [1.88, 9.339, 18.132], [6.681, 6.177, 22.81], [3.874, 9.679, 22.764], [6.829, 7.67, 18.758], [3.832, 7.931, 20.808], [3.718, 5.717, 13.132], [7.83, 0.927, 22.384], [1.109, 0.926, 21.003], [10.496, 9.674, 21.288], [7.762, 5.775, 19.0], [1.854, 3.884, 18.585], [8.543, 9.225, 15.392], [5.243, 2.676, 21.286], [3.94, 0.21, 17.378], [5.579, 9.91, 14.871], [5.243, 2.587, 19.011], [1.107, 4.427, 21.007], [1.434, 6.174, 22.825], [3.876, 6.177, 22.761], [2.872, 5.603, 15.051], [6.682, 9.677, 22.813], [10.484, 2.909, 19.202], [10.029, 9.818, 19.181], [9.078, 4.433, 20.802], [3.83, 4.431, 20.805], [9.122, 6.176, 22.766], [8.847, 5.21, 16.613], [1.109, 7.921, 21.006], [3.912, 8.81, 18.192], [5.242, 9.678, 21.289], [4.449, 6.351, 16.098], [3.183, 7.121, 17.402], [6.359, 7.928, 20.996], [0.218, 6.106, 19.128], [5.603, 7.929, 17.185], [6.928, 4.906, 15.096], [0.735, 3.103, 14.397], [2.317, 1.986, 18.27], [9.371, 10.334, 14.274], [5.612, 2.126, 16.275], [3.509, 9.726, 13.189], [5.295, 4.926, 14.37], [4.413, 7.593, 14.432], [6.117, 0.72, 18.981], [5.922, 1.902, 12.621], [4.23, 2.222, 13.072], [2.324, 3.927, 15.689], [9.967, 4.353, 15.161], [1.422, 6.777, 15.254], [4.24, 2.193, 17.448], [8.627, 7.853, 17.787]]}, "structure_after_r2SCAN": {"cell_angstrom": [10.5, 10.5, 28.0], "elements": "O O O O O Si Si O O O O O O O Si O O Si O O O Si Si Si Si O O Si O O O Si O Si O O O O O O O Si O O O Si O Si O O Si Si O O Si O Si O O Si Si O O O Si O Si O O Si O Si O O O O Hf Hf O Hf Hf O O O O O O O O Hf O O Hf Hf O Hf O Hf Hf O O O Hf O Hf Hf O Hf O Hf O O O O Hf O Hf Hf O Hf O Hf O Hf O O O O O O O O O O O O O O O Hf Hf Hf O O O O Ti O O Ti O O O O Li O Li Li Ti Li Ti O", "tags": "000100001100000111100001011101001111100100100110101111101101001110011110211212212211111222212122211111211222112122121222111211122212112221212112111111111111111111", "positions_angstrom": [[8.595, 2.858, 5.175], [7.49, 2.323, 7.485], [4.572, 2.184, 7.769], [5.066, 6.569, 11.753], [8.938, 7.068, 8.426], [7.246, 3.088, 6.076], [4.482, 1.883, 6.18], [7.182, 4.684, 6.358], [5.527, 3.964, 11.274], [4.963, 0.064, 9.22], [0.291, 10.341, 7.839], [3.583, 8.041, 5.723], [9.866, 8.601, 6.133], [5.073, 6.066, 6.287], [10.054, 2.414, 5.777], [10.243, 4.657, 11.48], [1.907, 6.328, 11.946], [4.983, 1.659, 9.262], [3.817, 2.273, 10.236], [5.875, 2.416, 5.496], [7.478, 7.368, 6.325], [3.532, 6.531, 6.327], [8.811, 2.454, 8.407], [5.554, 7.922, 11.058], [6.568, 6.095, 6.862], [8.924, 3.772, 9.291], [2.644, 10.227, 10.416], [1.407, 2.033, 13.857], [2.935, 6.519, 7.848], [3.428, 4.835, 9.85], [10.207, 0.818, 5.439], [3.209, 9.513, 6.31], [3.245, 3.944, 12.348], [10.172, 8.801, 11.614], [1.054, 9.365, 12.252], [1.766, 1.441, 12.382], [9.005, 1.15, 9.319], [2.65, 5.409, 5.513], [6.499, 6.269, 8.482], [6.376, 1.958, 10.061], [4.184, 0.282, 5.935], [2.167, 3.931, 6.054], [1.011, 5.807, 9.522], [8.343, 9.506, 7.952], [10.048, 2.59, 7.387], [7.682, 6.754, 9.473], [3.246, 4.446, 16.933], [9.527, 10.202, 8.849], [8.005, 5.682, 10.621], [0.786, 3.398, 5.351], [3.954, 3.738, 10.909], [2.256, 10.414, 11.97], [9.919, 9.5, 10.209], [4.332, 8.232, 10.026], [0.615, 5.986, 11.088], [2.064, 4.099, 7.689], [3.723, 9.563, 9.384], [8.402, 1.358, 13.943], [1.741, 9.798, 5.715], [8.809, 4.301, 10.798], [8.673, 8.107, 7.157], [3.147, 9.31, 7.913], [10.124, 7.239, 11.308], [5.641, 9.046, 12.239], [4.688, 9.19, 13.533], [3.262, 2.797, 5.65], [2.335, 5.307, 8.759], [7.002, 7.968, 10.313], [8.026, 3.207, 11.673], [6.502, 2.678, 11.543], [0.755, 0.659, 14.612], [0.245, 10.005, 6.249], [3.438, 2.979, 22.212], [7.583, 3.462, 17.966], [5.823, 5.426, 16.401], [0.996, 2.979, 22.273], [6.677, 0.982, 14.941], [2.146, 4.728, 21.847], [8.646, 8.228, 20.258], [8.641, 7.63, 15.24], [10.057, 6.477, 20.748], [8.686, 9.983, 22.209], [4.935, 6.475, 18.676], [8.081, 4.101, 14.2], [-0.016, 8.332, 15.908], [5.194, 9.71, 18.684], [10.027, 1.443, 16.694], [8.686, 2.982, 22.211], [6.244, 2.98, 22.266], [2.144, 1.228, 21.846], [5.925, 1.23, 20.448], [0.369, 4.64, 16.543], [7.392, 4.73, 21.84], [8.961, 4.958, 17.965], [0.996, 9.976, 22.271], [10.059, 2.98, 20.742], [8.648, 1.236, 20.255], [-0.23, 8.418, 17.847], [8.694, 1.492, 18.054], [7.164, 0.934, 16.994], [9.984, 6.334, 14.186], [9.114, 9.176, 12.798], [2.145, 8.227, 21.848], [2.598, 2.325, 14.992], [5.89, 4.669, 18.192], [4.807, 6.48, 20.738], [5.921, 4.73, 20.449], [7.392, 8.229, 21.84], [7.05, 6.915, 14.248], [1.385, 0.838, 16.539], [3.398, 1.23, 20.261], [1.501, 9.7, 17.696], [6.245, 6.481, 22.264], [3.438, 9.982, 22.218], [6.453, 7.93, 18.235], [3.396, 8.234, 20.261], [3.579, 5.923, 12.872], [7.395, 1.23, 21.838], [0.674, 1.229, 20.457], [10.06, 9.978, 20.742], [7.376, 6.084, 18.543], [1.514, 4.268, 18.071], [8.201, 9.68, 15.128], [4.808, 2.98, 20.739], [3.546, 0.552, 16.852], [5.428, 10.089, 14.641], [4.859, 2.872, 18.428], [0.672, 4.731, 20.461], [0.998, 6.478, 22.279], [3.441, 6.48, 22.215], [2.537, 5.886, 14.67], [6.246, 9.981, 22.266], [10.116, 3.271, 18.657], [9.587, 10.115, 18.637], [8.643, 4.736, 20.256], [3.394, 4.734, 20.258], [8.686, 6.479, 22.22], [8.52, 5.629, 16.104], [0.673, 8.224, 20.46], [3.548, 9.137, 17.637], [4.807, 9.981, 20.743], [4.027, 6.461, 15.881], [2.674, 7.444, 16.954], [5.923, 8.231, 20.449], [-0.171, 6.439, 18.601], [5.162, 8.148, 16.719], [6.711, 5.239, 14.696], [0.481, 3.356, 14.015], [1.981, 2.417, 17.69], [9.417, 10.487, 14.114], [5.274, 2.42, 15.656], [3.382, 10.021, 13.044], [4.99, 4.961, 14.16], [4.171, 7.756, 14.148], [5.675, 1.013, 18.241], [6.014, 1.924, 12.899], [4.542, 3.07, 13.852], [1.953, 4.239, 15.189], [9.734, 4.677, 14.726], [1.211, 7.117, 15.093], [3.878, 2.514, 16.749], [8.242, 8.109, 17.238]]}, "run_times": ["melt and quench of 2 cells with the learned potential PET-MAD, 64 runs (162 atoms): 2,114 to 5,623 s each on 4 vCPUs (AMD EPYC, Intel Xeon).", "r²SCAN relaxation, 128 runs (162 atoms): 72 to 1,006 s each on 16 vCPUs (AMD EPYC, Intel Xeon).", "HSE06 single point, 4 runs (162 atoms): 407 to 1,090 s each on 16 vCPUs (AMD EPYC, Intel Xeon)."]}